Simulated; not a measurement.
{"formula": "LiTlSnBr6", "space_group": "P-31c", "property": "orbital make-up of the electronic states", "method": {"name": "r²SCAN+rVV10, with Löwdin's projections of the states", "program": "our DFT code", "known_error": "In our tests on 61 crystals, our DFT code and VASP agreed within 0.05 eV on a centre and 1 point on a share nine times in ten, but another choice of orbitals often changes a share by 10 to 60% of itself, and typically moves a centre by 0.1 eV, or by 0.3 for an early metal's d and 0.7 for a metal's p."}, "notes": ["Our DFT code projects the states on free atoms' orbitals, made orthogonal by Löwdin's method, and our own script averages over energy, so counts and shares are approximate.", "A shell's centre is the mean energy of the middle 80% of its filled states, over all its element's atoms, and its marks are the means around their 10% and 90% points. Its count includes its share of the bonds, so a formally empty shell has one too.", "Energies are from the valence-band top, and states are counted down to −17 eV. A shell may have gaps between its marks, so its centre is a mean and needn't be a level. Weight in a distant band can pull a mark far out, and the centre too.", "The shares of the highest filled and the lowest empty state are means over any states that are degenerate with them. Those within 0.3 eV can differ, since a flatter band nearby can outweigh that state.", "The rest of the states lies in shells that aren't named, such as most elements' outer s, or in no orbital, as between the atoms. Most metals' empty p shells aren't projected on, so their neighbours' counts and shares take in part of that weight.", "These states are calculated without spin–orbit coupling, which would split Br 4p, Sn 5p and Tl 6p.", "The remaining notes are on the crystal's structure and ground state.", "Without spin–orbit coupling, the gap in r²SCAN+rVV10 of a halide of Tl or Pb is typically about 10% too narrow."], "structure": {"cell": {"a": 6.912, "c": 14.061}, "sites": [["Li", "2c", "1/3", "2/3", 0.25], ["Tl", "2b", 0, 0, 0], ["Sn", "2d", "2/3", "1/3", 0.25], ["Br", "12i", 0.0095, 0.3739, 0.6415]], "relaxed_in": "r²SCAN+rVV10", "starting_structure": "a calculated one from the Alexandria database"}, "values": {"filled_shells": {"Tl 6s": {"electrons_per_atom": 2.0, "centre_eV": -3.38, "lower_mark_eV": -4.8, "upper_mark_eV": -0.3}, "Tl 6p": {"electrons_per_atom": 0.8, "centre_eV": null, "lower_mark_eV": null, "upper_mark_eV": -1.4}, "Sn 5s": {"electrons_per_atom": 1.2, "centre_eV": -7.8, "lower_mark_eV": -14.9, "upper_mark_eV": -6.8}, "Sn 5p": {"electrons_per_atom": 1.9, "centre_eV": null, "lower_mark_eV": null, "upper_mark_eV": -3.1}, "Br 4p": {"electrons_per_atom": 5.4, "centre_eV": -1.84, "lower_mark_eV": -3.9, "upper_mark_eV": -0.8}}, "shares_within_0.3_eV_of_the_valence_band_top_percent": {"Br 4p": 73, "Tl 6s": 25, "Sn 5p": 1, "the rest": 1}, "shares_within_0.3_eV_of_the_conduction_band_bottom_percent": {"Br 4p": 54, "Sn 5s": 36, "Tl 6p": 4, "Tl 6s": 1, "the rest": 5}, "shares_of_the_highest_filled_state_percent": {"Br 4p": 72, "Tl 6s": 27, "the rest": 1}, "shares_of_the_lowest_empty_state_percent": {"Br 4p": 51, "Sn 5s": 36, "Tl 6p": 6, "the rest": 7}}, "ground_state": {"method": "r²SCAN+rVV10", "program": "our DFT code", "energy_above_hull_meV_per_atom": 51, "magnetic_order": "none"}, "notes_on_the_results": {"notes": ["Part of Tl 6p lies far down, among the s bands, which pull its lower mark down to −14.4 eV, and can pull its centre too, which comes out at −4.50 eV, so neither is given as a value.", "Part of Sn 5p lies far down, among the s bands, which pull its lower mark down to −14.3 eV, and can pull its centre too, which comes out at −6.21 eV, so neither is given as a value."]}, "run_times": {"this_property": ["Our DFT code, r²SCAN+rVV10 single point with density of states (18 atoms, 75 k-points, 400-point k-mesh for the density of states): 14 s on 16 vCPUs (AMD EPYC)."]}}